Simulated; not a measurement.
{"formula": "UAmO4", "space_group": "R-3m", "property": "relaxed structure and formation energy", "method": {"name": "r²SCAN+U (U = 1 eV on uranium)", "program": "dft", "known_error": "On oxides and halides of Ce and uranium in our tests, it missed measured formation enthalpies by 0.04 eV per atom on average."}, "notes": ["DFT took every step of the relaxation. No distortion of lower symmetry was looked for, except any that an order of spins or orbitals brings, so the crystal may be unstable against one.", "The values with spin–orbit coupling rest on a further run, with no atom moved and the spins started along c. All the others leave it out.", "The hull is built from a list of measured and predicted phases of these elements, in the same method. Most of those were relaxed by a learned potential and then loosely by DFT, which in a few left the potential's cell as it was.", "The energies of the metals with a U, and of O₂, F₂ and Cl₂, each have a shift that is fitted to measured formation enthalpies.", "The density takes Am's mass number as 243.", "A label such as O1 counts that element's sites, in the structure's order.", "Nearly all the compounds of Am from which the hull is built are copies of like elements' compounds, so a missing competing phase is likelier than usual.", "A partly filled 5f shell has several states in r²SCAN, and a calculation can end in one that is up to 0.1 eV per atom above the lowest, with another gap and another ranking of the magnetic orders. In our tests against measurement, r²SCAN bound trivalent americium too weakly, by about 0.8 eV for each Am atom, and tetravalent by 0.4. So it can make americium divalent where it really isn't.", "Its two gaps alone don't show whether spin–orbit coupling has inverted the bands.", "The formation energy isn't corrected for spin–orbit coupling.", "With spin–orbit coupling a gap in r²SCAN+U is usually too narrow, unless the bands are inverted, so it needn't be nearer the real one than the gap without.", "r²SCAN+U can choose the wrong magnetic order, or give one to a crystal that really has none."], "caution": "Some of these results are doubtful; see the notes after them.", "structure": {"cell": {"a": 3.911, "c": 18.217}, "sites": [["U", "3a", 0, 0, 0], ["Am", "3b", 0, 0, 0.5], ["O", "6c", 0, 0, 0.1174], ["O", "6c", 0, 0, 0.3674]], "relaxed_in": "r²SCAN+U (U = 1 eV on uranium)", "before_relaxation": {"source": "a guess, made by putting other elements into another crystal's structure, with its cell estimated from like compounds, by learned potentials and a fit to DFT's volumes", "space_group": "R-3m", "cell": {"a": 3.87, "c": 18.523}, "sites": [["U", "3a", 0, 0, 0], ["Am", "3b", 0, 0, 0.5], ["O", "6c", 0, 0, 0.1166], ["O", "6c", 0, 0, 0.3678]]}}, "values": {"formation_energy_eV_per_atom": -3.568, "energy_above_hull_meV_per_atom": 0, "band_gap_eV": 0.61, "gap_is_direct": false, "least_direct_gap_eV": 0.72, "density_g_per_cm3": 11.26, "volume_Å3_per_atom": 13.4, "magnetic_order": "ferromagnetic", "kind_of_order_is_decided_in_this_method": true, "net_moment_μB_per_formula_unit": 7.0, "band_gap_with_spin_orbit_eV": 0.15, "dimensions_of_bonding": 3, "is_polar": false, "nearest_neighbours_Å": {"U–O": 2.14, "Am–O": 2.41}, "neighbours": {"U": "8 O (2 at 2.14 and 6 at 2.34 Å) [UO₈ cube]", "Am": "8 O (2 at 2.41 and 6 at 2.43 Å) [AmO₈ cube]", "O1": "1 U at 2.14 Å and 3 Am at 2.43 Å", "O2": "3 U at 2.34 Å and 1 Am at 2.41 Å"}, "shortest_distances_of_other_pairs_Å": {"U–Am": 3.78, "U–U": 3.91, "Am–Am": 3.91}, "lowest_mixture_of_other_formulas": [{"formula": "U2Am3O10", "space_group": "C2/m", "share_of_atoms": 0.5, "formation_energy_eV_per_atom": -3.495, "structure_is_by_analogy": true}, {"formula": "U3Am2O10", "space_group": "C2/m", "share_of_atoms": 0.5, "formation_energy_eV_per_atom": -3.572, "structure_is_by_analogy": true}], "energy_above_that_mixture_meV_per_atom": -34}, "notes_on_the_results": {"notes": ["One compound that might be among its lowest competing phases, U₉AmO₂₀ (structure by analogy, space group P-1, with 30 atoms in its primitive cell), went uncalculated, so the energy above the hull may be too low.", "Through its 8 O, U shares edges with 6 U and 6 Am. Through its 8 O, Am shares edges with 6 U and 6 Am.", "The formation energy is relative to uranium's fitted energy, distorted double hcp Am (antiferromagnetic in r²SCAN, unlike the real metal) and O₂'s fitted energy.", "Another structure of this formula, one built by analogy with a form of SmPaO₄, in space group P4/mmm, lies 36 meV per atom above the crystal.", "The relaxed crystal is itself among the listed phases, one built by analogy with a form of LaUO₄.", "The moments on uranium and americium are the spins alone, without the orbital moment, which opposes the spin and is usually as large or larger. The real moments on uranium and americium, and their order, may be quite different, or they may vanish.", "Uranium and americium have no stable isotopes, so this crystal is radioactive.", "An order of the f orbitals strains the crystal by up to 1.8% and shifts atoms by up to 0.02 Å, which is averaged out in the structure that is given. Before that averaging, U has 8 O (2 at 2.14, 2 at 2.29 and 4 at 2.37 Å); Am has 8 O (2 at 2.40, 2 at 2.41 and 4 at 2.44 Å).", "Occupations of the f shells' natural orbitals, out of 1 for each spin, with U = 1 eV on uranium: U, majority 0.99, 0.29, 0.22, 0.15, 0.12, 0.07 × 2 and minority 0.20, 0.13, 0.10, 0.09, 0.06 × 2, 0.04. These 5f orbitals are found without spin–orbit coupling, which would mix them, so the real states are combinations of them.", "The electrons with a U may settle in several states, and this is the lowest that a search found in this cell. The orbitals with a U have less symmetry than the starting structure, and the atoms were free to follow. An order of f orbitals can distort a crystal far more here than it really does.", "The band gap is indirect, from the zone-boundary point k = (0, 0, 1.5) to the zone-boundary point k = (0.5, 0, 0.5). Both edges of the gap belong to the majority spin. The least direct gap within one spin lies at the zone-boundary point k = (0, 0, 1.5). r²SCAN puts the filled 5f levels of americium too high and the empty ones too low, so the real gap may be much wider than r²SCAN's, as it was by 1.5 to 2 eV in our tests of three dioxides. Here k is in the reciprocal axes of the conventional cell."]}, "run_times": {"relaxation_and_ground_state": ["r²SCAN+U single point, 19 runs (spin-polarised): from 17 s (6 atoms, 64 k-points, light settings) to 4.7 min (6 atoms, 108 k-points) on 4 vCPUs (Intel Xeon), summing to 33 min.", "r²SCAN+U single point, 6 runs (spin-polarised): from 20 s (24 atoms, 60 k-points, light settings) to 2.0 min (24 atoms, 128 k-points) on 16 vCPUs, summing to 5.0 min.", "r²SCAN+U search for the lowest filling of the orbitals, 3 runs (6 atoms, spin-polarised, light settings): from 14 s to 59 s (both of those: 30 k-points) on 4 vCPUs (Intel Xeon), summing to 96 s.", "r²SCAN+U relaxation (6 atoms, 256 k-points, spin-polarised, 9 steps): 4.8 min on 4 vCPUs (Intel Xeon).", "r²SCAN+U relaxation, 8 runs (spin-polarised): from 51 s (6 atoms, 500 k-points, 2 steps) to 4.2 min (12 atoms, 256 k-points, 2 steps) on 16 vCPUs, summing to 16 min.", "r²SCAN+U single point with band energies (6 atoms, 512 k-points, bands at 393 k-points, spin-polarised): 18 s on 16 vCPUs (AMD EPYC).", "r²SCAN+U single point with band energies, 3 runs (6 atoms, spin-polarised): from 50 s (160 k-points, bands at 17 k-points) to 2.0 min (512 k-points, bands at 50 k-points) on 4 vCPUs (Intel Xeon), summing to 4.6 min.", "r²SCAN+U+SOC single point with band energies (6 atoms, 160 k-points, bands at 17 k-points): 4.4 min on 4 vCPUs (Intel Xeon).", "r²SCAN+U+SOC single point with band energies (6 atoms, 160 k-points, with a search for the band edges over many further k-points): 1.9 min on 16 vCPUs (Intel Xeon).", "Together these used 9.5 vCPU-hours."]}}